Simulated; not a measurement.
{"formula": "Fe3RuIr12", "space_group": "P4/mmm", "property": "magnetic ground state among collinear orders", "method": {"name": "r²SCAN", "program": "dft", "known_error": "On metals of V to Ni other than oxides and halides in our tests, it told rightly whether a magnet has a net moment or is an antiferromagnet in 82 of 96, made strong magnets' net moments 14% too large on average, and gave moments to 13 of 22 that have no magnetic order. Its competing phases and elements may have used any of our builds. Put on one zero, their energies agreed within 0.13 meV per atom in nine of ten, but about one magnetic run in fifty ended in another state."}, "notes": ["The moments are spins alone, and a site's is that within a sphere whose radius is about 0.4 of its atom's shortest bond.", "A label such as Fe1 counts that element's sites, in the structure's order.", "The values with spin–orbit coupling rest on a further run, with no atom moved and the spins started along c. All the others leave it out.", "r²SCAN puts the magnetic metals Cr, Fe and Co too low in energy beside many of their compounds, so one that has been made can seem unstable, most of all where that element is among its competing phases.", "Plain r²SCAN's moments in the antiferromagnetic metals that we tested were about right where the measured ones are large, but 1 to 2 μB too high where those are about 2 μB or less. Plain r²SCAN also gives moments, small or large, to many metals that have no magnetic order."], "caution": "Some of these results are doubtful; see the notes after them.", "values": {"magnetic_order": "antiferromagnetic", "kind_of_order_is_decided_in_this_method": true, "net_moment_μB_per_formula_unit": 0.0, "site_moments_μB": {"Fe1": [3.24, -3.24], "Fe2": [3.26, -3.26], "Ir4": [0.03, -0.03, 0.0]}, "with_spin_orbit": {"sizes_of_spin_moments_μB": {"Fe": 3.24}}, "without_it_on_the_same_k_points": {"sizes_of_spin_moments_μB": {"Fe": 3.26}}, "list_of_orders": [{"order": "the ground state's order (spins opposed in all of the Fe1–Fe2 pairs at 3.78 Å, half of the Fe1–Fe1 pairs at 3.81 Å and all of the Fe2–Fe2 pairs at 7.72 Å)", "energy_meV_per_magnetic_atom": -81}, {"order": "spins opposed in all of the Fe1–Fe2 pairs at 3.78 Å, half of the Fe1–Fe1 pairs at 3.81 Å and none of the Fe2–Fe2 pairs at 7.72 Å", "energy_meV_per_magnetic_atom": -78}, {"order": "spins opposed in none of the Fe1–Fe2 pairs at 3.78 Å, half of the Fe1–Fe1 pairs at 3.81 Å and all of the Fe2–Fe2 pairs at 7.72 Å", "energy_meV_per_magnetic_atom": -73}, {"order": "parallel spins", "energy_meV_per_magnetic_atom": 0}]}, "structure": {"cell": {"a": 3.808, "c": 15.291}, "sites": [["Fe", "1a", 0, 0, 0], ["Fe", "2g", 0, 0, 0.2466], ["Ru", "1b", 0, 0, 0.5], ["Ir", "1c", 0.5, 0.5, 0], ["Ir", "1d", 0.5, 0.5, 0.5], ["Ir", "2h", 0.5, 0.5, 0.25], ["Ir", "4i", 0, 0.5, 0.1249], ["Ir", "4i", 0, 0.5, 0.3757]], "relaxed_in": "r²SCAN", "starting_structure": "a calculated one from the Alexandria database"}, "ground_state": {"method": "r²SCAN", "program": "dft", "energy_above_hull_meV_per_atom": 13}, "notes_on_the_results": {"notes": ["By their coarse meshes of k-points, the list's energies can be several meV off.", "Spins are opposed in all of the Fe1–Fe2 pairs at 3.77 Å and in half of the Fe1–Fe1 pairs at 3.81 Å. The spins form alternating (101) layers, 0.9 to 1.9 Å apart.", "This is the lowest state found from 14 collinear starts. The list's distances and energies, per Fe, are from rougher runs with fewer k-points, on the structure relaxed from parallel spins. With the two compared states relaxed and with the full k-points, this state lies 81 meV per Fe below parallel spins. The list leaves out further states, from −72 up.", "In its magnetic order, a distortion strains the crystal by up to 0.2%, which is averaged out in the structure that is given."]}}